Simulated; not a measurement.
{"formula": "Li4Sc3GaS8", "space_group": "R-3m", "property": "refractive index and optical absorption", "method": {"name": "r²SCAN by independent particles, moved to HSE06's gap, without excitons, local fields, phonons or spin–orbit coupling", "program": "dft", "known_error": "In our tests on 54 crystals with direct gaps over 1.2 eV, it missed the refractive index measured below the gap by 3% on average, while Abbe numbers were about a quarter too high, and absorption near the edge was often only half the measured."}, "notes": ["The onsets share the error of HSE06's gap. In our tests on 150 semiconductors to which it gave 1 to 4 eV, HSE06 missed the measured gap by 0.3 eV on average, and was up to about 1 eV too narrow in ionic ones.", "The remaining notes are on the crystal's structure and ground state.", "The gap in r²SCAN is typically 20 to 30% too narrow, by our tests."], "caution": "Some of these results are doubtful; see the notes after them.", "structure": {"cell": {"a": 7.317, "c": 18.224}, "sites": [["Li", "3a", 0, 0, 0], ["Li", "9e", 0.5, 0, 0], ["Sc", "9d", 0.5, 0, 0.5], ["Ga", "3b", 0, 0, 0.5], ["S", "6c", 0, 0, 0.2466], ["S", "18h", 0.1619, 0.8381, 0.5788]], "relaxed_in": "r²SCAN", "starting_structure": "a calculated one from the Alexandria database"}, "values": {"refractive_index_at_long_wavelengths": 2.53, "electronic_permittivity": 6.42, "refractive_index_at_589_nm": 2.7, "refractive_index_at_589_nm_by_polarisation": {"across c": 2.78, "along c": 2.55}, "birefringence_at_long_wavelengths": 0.181, "birefringence_at_589_nm": 0.231, "abbe_number": null, "onset_of_direct_absorption_at_1_per_μm_eV": 1.77, "onset_above_band_gap_eV": 0.09, "onset_of_direct_absorption_at_10_per_μm_eV": 3.14, "direct_absorption_at_589_nm_per_μm": 1.6, "efficiency_of_an_ideal_solar_cell_0.5_μm_thick_by_direct_absorption_percent": 22.3}, "ground_state": {"method": "r²SCAN", "program": "dft", "energy_above_hull_meV_per_atom": 64, "magnetic_order": "none"}, "notes_on_the_results": {"notes": ["Every transition is moved up by 0.55 eV, which makes the least direct gap 1.67 eV, as in HSE06. That is also its band gap. The calculated cell is nearly 4 copies of a smaller one, whose bands it folds together, so the least direct gap here may be an indirect gap of that smaller cell.", "The transition across r²SCAN's least direct gap, at Γ in this cell's folded zone, is weak: its Kane energy 2|p|²/m is 0.65 eV, as a mean over polarisations (0.98 across c and 0.00 along c). That is summed over the 2 transitions within about 0.03 eV of the lowest. The first transition at that point whose mean Kane energy is 1 eV or more lies 1.01 eV higher.", "Some polarisation reaches 1 per μm at 1.72 eV, and at 2.90 eV all of them do, a spread of 1.18 eV. By axis, it is first reached at 1.72 eV across c and 2.90 eV along c. In between, the strongest absorption falls back to 1.4 per μm, at 2.52 eV.", "Up to 9 eV, the mean ε₂, smoothed by 0.1 eV, has peaks of 0.45 at 2.0 eV, 6.7 at 4.2 eV and 9.3 at 6.0 eV.", "Light of 589 nm lies above the direct gap, so the index there is the real part of a complex one, which we haven't tested and which can change fast with the wavelength. The mean index rises by 0.1238 from 656 to 486 nm, for an Abbe number of 13.8, which doesn't count, since the crystal absorbs at or near those wavelengths.", "Sunlight (AM1.5G) offers 23.2 mA/cm² above the band gap of 1.67 eV, of which a film 500 nm thick on a mirror, with no reflection at its front, absorbs 17.7. With only the radiative loss of a perfect absorber with that gap, a film's efficiency would be 22.3%."]}, "run_times": {"this_property": ["HSE06 single point (16 atoms, 4×4×4 k-mesh): 9 s on 16 vCPUs (AMD EPYC).", "r²SCAN single point with independent-particle optics (16 atoms, 4×4×4 k-mesh, 125 bands, k·p interpolation between the k-points): 78 s on 4 vCPUs (Intel Xeon).", "r²SCAN single point with independent-particle optics (16 atoms, 4×4×4 k-mesh, 1 k-point for the optics, 37 empty bands): 25 s on 4 vCPUs (Intel Xeon).", "Together these used 9.3 vCPU-minutes."]}}